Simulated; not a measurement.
{"formula": "LaZr3F15", "space_group": "R3m", "property": "orbital make-up of the electronic states", "method": {"name": "r²SCAN, with Löwdin's projections of the states", "program": "our DFT code", "known_error": "In our tests on 61 crystals, our DFT code and VASP agreed within 0.05 eV on a centre and 1 point on a share nine times in ten, but another choice of orbitals often changes a share by 10 to 60% of itself, and typically moves a centre by 0.1 eV, or by 0.3 for an early metal's d and 0.7 for a metal's p."}, "notes": ["Our DFT code projects the states on free atoms' orbitals, made orthogonal by Löwdin's method, and our own script averages over energy, so counts and shares are approximate.", "A shell's centre is the mean energy of the middle 80% of its filled states, over all its element's atoms, and its marks are the means around their 10% and 90% points. Its count includes its share of the bonds, so a formally empty shell has one too.", "What a shell has below the lowest energy that is counted, as in the 2s bands of N, O and F, is left out, so its count can be short.", "Energies are from the valence-band top, and states are counted down to −12 eV. A shell may have gaps between its marks, so its centre is a mean and needn't be a level. Weight in a distant band can pull a mark far out, and the centre too.", "The shares of the highest filled and the lowest empty state are means over any states that are degenerate with them. Those within 0.3 eV can differ, since a flatter band nearby can outweigh that state.", "The rest of the states lies in shells that aren't named, such as most elements' outer s, or in no orbital, as between the atoms. Most metals' empty p shells aren't projected on, so their neighbours' counts and shares take in part of that weight.", "The d shell of La is wide enough to take in part of the neighbours' states, so its weight in the filled states can be too high.", "The f shell of La is empty in the free atom, so its count is mixed in from other states, and its weight in the filled states depends much on the projection.", "r²SCAN puts the empty f levels of La too low, so their share of the lowest empty states can be too high.", "The remaining notes are on the crystal's structure and ground state.", "The gap of a halide in r²SCAN is typically 25 to 35% too narrow, by our tests."], "structure": {"cell": {"a": 12.407, "c": 6.213}, "sites": [["La", "3a", 0, 0, 0.0217], ["Zr", "9b", 0.1442, 0.8558, 0.5161], ["F", "9b", 0.0741, 0.9259, 0.3107], ["F", "9b", 0.0801, 0.9199, 0.755], ["F", "9b", 0.2189, 0.7811, 0.7028], ["F", "18c", 0.0802, 0.3746, 0.2954]], "relaxed_in": "r²SCAN", "starting_structure": "a calculated one from the Open Quantum Materials Database"}, "values": {"filled_shells": {"La 5d": {"electrons_per_atom": 0.9, "centre_eV": -2.8, "lower_mark_eV": -3.7, "upper_mark_eV": -1.5}, "La 4f": {"electrons_per_atom": 0.2, "centre_eV": -2.02, "lower_mark_eV": -3.3, "upper_mark_eV": -0.9}, "Zr 4d": {"electrons_per_atom": 1.4, "centre_eV": -2.91, "lower_mark_eV": -3.7, "upper_mark_eV": -1.7}, "F 2p": {"electrons_per_atom": 5.5, "centre_eV": -1.75, "lower_mark_eV": -3.3, "upper_mark_eV": -0.5}}, "shares_within_0.3_eV_of_the_valence_band_top_percent": {"F 2p": 99, "Zr 4d": 1}, "shares_within_0.3_eV_of_the_conduction_band_bottom_percent": {"Zr 4d": 78, "F 2p": 11, "La 4f": 6, "La 5d": 2, "the rest": 3}, "shares_of_the_highest_filled_state_percent": {"F 2p": 100}, "shares_of_the_lowest_empty_state_percent": {"Zr 4d": 82, "F 2p": 9, "La 4f": 6, "La 5d": 1, "the rest": 3}}, "ground_state": {"method": "r²SCAN", "program": "our DFT code", "energy_above_hull_meV_per_atom": 23, "magnetic_order": "none"}, "run_times": {"this_property": ["Our DFT code, r²SCAN single point with density of states (19 atoms, 5×5×5 k-mesh, 11×11×11 k-mesh for the density of states): 48 s on 16 vCPUs (AMD EPYC)."]}}